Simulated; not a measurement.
{"formula": "In4SnS8", "space_group": "R3m", "property": "second-order optical susceptibility", "method": {"name": "r²SCAN perturbation theory to third order, for the electrons at low frequency with the ions held", "program": "The DFT code, with our own scripts for the figures over directions", "known_error": "In our tests on CdTe, ZnGeP₂, GaAs and ZnO, whose gaps in r²SCAN are under 1.5 eV, the largest entries were 1.2, 1.2, 1.35 and 3.2 times those measured with infrared light (ZnO's by Zu et al., arXiv:2304.14532), and a smaller entry was far rougher."}, "notes": ["The response has local fields but no excitons, and keeps r²SCAN's own gap, which is about 0.8 eV on its k-mesh, though a mesh can miss the band edges.", "d is half of χ⁽²⁾, in Voigt's notation with x along a and z along c. Symmetry, and Kleinman's at low frequency, gives the entries that aren't listed, and all change sign in the inverted crystal.", "A powder's d is Kurtz and Perry's root mean square over orientations, which ignores phase matching. The largest d is a size, without its sign.", "Where a cation has a lone pair, as Pb, Bi and Sn can, r²SCAN can greatly overstate the polar distortion, as it did in PbTiO₃ and Sn₂P₂S₆.", "The values leave out spin–orbit coupling."], "structure": {"cell": {"a": 7.594, "c": 18.581}, "sites": [["In", "3a", 0, 0, 0], ["In", "9b", 0.1541, 0.8459, 0.4657], ["Sn", "3a", 0, 0, 0.6203], ["S", "3a", 0, 0, 0.3831], ["S", "3a", 0, 0, 0.8668], ["S", "9b", 0.1543, 0.8457, 0.7147], ["S", "9b", 0.1715, 0.8285, 0.2159]], "relaxed_in": "r²SCAN", "starting_structure": "a calculated one from the Materials Project"}, "values": {"powder_d_pm_per_V": 23.2, "largest_d_with_pump_and_harmonic_polarised_alike_pm_per_V": 43.2, "light_polarised_for_that_d": "along c", "d_pm_per_V": {"d33": -43.2, "d22": -18.2, "d31": 14.2}, "refractive_indices_for_light_polarised": {"across c": 2.536, "along c": 2.581}, "miller_ratio_pm_per_V": 0.139}, "ground_state": {"method": "r²SCAN", "program": "dft", "energy_above_hull_meV_per_atom": 19, "magnetic_order": "none"}, "notes_on_the_results": {"notes": ["Miller's ratio is the powder's d over the cube of the mean linear susceptibility. The run bounds its own numerical error at 0.01 pm/V in an entry of d.", "The remaining notes are on the crystal's structure and ground state.", "At its size, the gap in r²SCAN is typically 20 to 40% too narrow, by our tests, and can be under half the real one."]}, "run_times": {"this_property": ["r²SCAN DFPT Raman tensors and χ⁽²⁾ with their ground state (13 atoms, 3×3×3 k-mesh, 9×9×9 k-mesh for the density and further k-points of its own for the field's response): 8.3 min on 16 vCPUs (AMD EPYC)."]}}